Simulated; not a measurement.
{"formula": "BaYSe2", "space_group": "R3m", "property": "plasma frequency and Fermi velocity", "method": {"name": "r²SCAN+rVV10", "program": "The DFT code and BoltzTraP2 26.3.1", "known_error": "In our tests on 28 metals, its plasma frequencies missed the measured ones by 13% in the median and were mostly too high, most of all in the magnets Fe and FeSn, at 1.7 and 2.6 times the measured."}, "notes": ["BoltzTraP2 interpolated the bands from 213 irreducible k-points. The sums over the Fermi surface are at 300 K, without spin–orbit coupling. The plasma frequency is Drude's, unscreened. All electrons are taken to have one mean free path λ, which isn't calculated. Correlations that make electrons heavier are left out."], "caution": "The crystal's structure or ground state is in some doubt; see the notes after the results.", "values": {"plasma_frequency_eV": 3.39, "rms_fermi_velocity_1e5_m_per_s": 4.64, "resistivity_times_mean_free_path_1e-16_ohm_m2": 21.5, "lowest_plasma_frequency_eV": 2.47, "highest_plasma_frequency_eV": 3.76, "resistivity_times_mean_free_path_along_best_axis_1e-16_ohm_m2": 18.1, "resistivity_times_mean_free_path_along_worst_axis_1e-16_ohm_m2": 34.4}, "structure": {"cell": {"a": 4.171, "c": 22.969}, "sites": [["Ba", "3a", 0, 0, 0], ["Y", "3a", 0, 0, 0.1726], ["Se", "3a", 0, 0, 0.5744], ["Se", "3a", 0, 0, 0.7665]], "relaxed_in": "r²SCAN+rVV10", "starting_structure": "a calculated one from the Alexandria database"}, "ground_state": {"method": "r²SCAN+rVV10", "program": "dft", "energy_above_hull_meV_per_atom": 74, "magnetic_order": "none"}, "notes_on_the_results": {"notes": ["The plasma frequency is 3.76 eV in the ab plane and 2.47 along c, with a root mean square of 3.39. On their own k-mesh, these sums have 0.59 states per eV and atom at the Fermi level.", "The resistivity times λ is 18.1 × 10⁻¹⁶ Ω m² in the ab plane and 34.4 along c, with a harmonic mean of 21.5.", "The remaining notes are on the crystal's structure and ground state.", "Another structure of this formula, one from Alexandria in space group R-3m, lies 67 meV per atom below the crystal."]}, "run_times": {"this_property": ["r²SCAN+rVV10 single point with band energies, 2 runs (4 atoms, 400 k-points): 14 s (bands at 80 k-points) and 30 s (bands at 213 k-points) on 4 vCPUs (Intel Xeon).", "r²SCAN+rVV10 single point with band energies (4 atoms, 400 k-points, bands at 320 k-points): 8 s on 16 vCPUs (AMD EPYC).", "BoltzTraP2, band interpolation and Boltzmann transport, 2 runs (4 atoms, 2 bands): 2 s (80 irreducible k-points) and 2 s (213 irreducible k-points) on 4 vCPUs (AMD EPYC).", "Together these used 5.3 vCPU-minutes."]}}